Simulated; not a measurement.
{"step": "SiH3Cl* → SiH2Cl* + H*", "covered_by": "Cl*, 11 in the cell, or 9.9 a nm²", "face": "CoSi₂(111)", "about": "Part of a network of reactions for the thermal atomic layer deposition of CoSi2 on itself. The slab was cut from the crystal at rev-vdW-DF2's lattice (a = 5.349 Å), and is 10.7 Å thick, with its lowest 50% of atoms held and Si outermost. In rev-vdW-DF2 it had the lowest surface energy of 18 endings of 9 low-index faces that aren't polar, each in its smallest cell, at chemical potentials midway between those of the film's equilibria with its two neighbouring solids. In rev-vdW-DF2's tests of this slab with Cl, CO and an adatom, a finer k-mesh than the energies' moved an energy of adsorption by up to 0.02 eV (1.6%), a wider cell (where the site was the same) by 0.01 eV (1.2%), and more held layers by 0.09 eV (7.5%), where the percentages are of those energies' mean size.", "method": "Plane-wave PAW DFT in our DFT code. rev-vdW-DF2 made the structures and vibrations, from starts that learned potentials proposed, and r²SCAN+rVV10, optB88-vdW and RPBE are single points on those structures. optB88-vdW is close kin to rev-vdW-DF2, so their agreement shows little. RPBE has no dispersion, so it binds large fragments too weakly, to the slab and to each other. A star marks what is adsorbed. Energies are electronic, with no zero-point energy unless they say so. PET-MAD ran with D3 dispersion. The slab is Co36Si72, with its lowest 54 atoms held, in a cell of 1.12 nm² by 30 Å, with a dipole correction. Its k-mesh is 2×2 shifted for structures and 3×3 shifted for energies, which are extrapolated from a Gaussian smearing of 0.2 eV. Each energy had a search for lower electronic states. rev-vdW-DF2's also tested for a magnet, and the other methods have spin only where it found one. In a bond or a structure the slab's atoms are marked (s) and the layer's (l), and z is from the slab's highest atom under the layer alone. Atoms count as bonded within 1.22 times the sum of their covalent radii plus 0.1 Å, and hollows of different stacking aren't told apart. Wavenumbers are with the slab held still, so by the reduced mass the stretch of a bond to one of its atoms is too low, by up to about half where that atom is much the lighter. The layer is held still too, so the stretch of a heavy atom's bond to one of its light atoms can be several times too low. The layer's copies are spectators, and whatever the equation names is added to them. Every structure has that same count, which stay whole on the slab but are arranged anew, and its energy is taken against the layer alone, as its own search arranged it, which needn't be the lowest way. What is added can squeeze the spectators into the rest of a small cell, which can cost more than on a wide face at this coverage. Only a metal atom that is added, bare or in a complex, may bond to spectators, and not if one of its ligands is their like. Any other bond to one counts as another species, and so as another step. Whether such a layer would form, or last at a process's temperature, isn't tested here. Each reactant and product is at its lowest found, in a cell of its own with the whole layer. But SiH3Cl* was sought by landing the free molecule, so a lower form may lie behind a barrier. A path may pass through such a form, and the values still count from the given one.", "the_layer_alone_in_rev-vdW-DF2": {"copies_by_their_bonds": {"Cl to 1 Si": 9, "Cl to 1 Co and 1 Si": 2}, "it_rebuilds_the_face": "It moves atoms of the slab by up to about 1.5 Å."}, "search": "The learned potential PET-MAD began 18 scans and 40 guesses with the bonds half made, tried tops in 160 further arrangements of the spectators, and refined the lowest. DFT tried 3 of its lowest paths, and a lower one may exist. Moves between sites, of the spectators too, are taken to be faster than the step.", "known_errors": ["Against 15 barriers of small molecules on Ru, Rh, Ir and NiAl, derived from measurements (three are those of functionals that match molecular beams, one of them RPBE), the mean absolute error was 0.41 eV (46% of the mean size) in rev-vdW-DF2, 0.50 (55%) in r²SCAN+rVV10, 0.35 (39%) in optB88-vdW and 0.16 (18%) in RPBE. On average rev-vdW-DF2 put the 7 from the gas 0.56 eV (77%) too low, the 5 splittings on the surface 0.29 eV (31%) too low and the 3 recombinations 0.28 eV (22%) too high. In rev-vdW-DF2, 29 differences between them of over 0.2 eV (0.87 on average) were 58% off, and 86% had the right sign. So rev-vdW-DF2 missed our pass mark (0.2 eV and 25%, with differences under 50% off and 85% right in sign). RPBE met it. Trends between faces are barely tested. No measured case had a halogen, a precursor or a large ligand, or was on Mo or a silicide.", "That check is of clean faces. Among spectators only two values were checked, water's binding among O on Ru and CO's barrier to burning among O on Rh (with 0.44 of a layer, against the measured 0.5), and the mean absolute error was 0.18 eV (20% of the mean size) in rev-vdW-DF2, 0.33 (37%) in r²SCAN+rVV10, 0.18 (21%) in optB88-vdW and 0.27 (30%) in RPBE. These are too few for a pass.", "A lower arrangement may exist. A fragment that is no step's reactant has seldom had such a start.", "Of 161 random states and tops on covered faces, a search twice as long from another seed found one lower by over 0.1 eV for 29 (18%), by 1.12 eV at most, and only a higher one for 25. It found one for 1 of the 2 that had none.", "In 14 random cases with no spin in the narrower cells, VASP's r²SCAN+rVV10 gave the saddles' heights over their two ends within 0.008 eV of this program's on average (1.0% of their mean size), and 0.04 eV at worst."], "outcome": "The top is a saddle that was converged on DFT's forces, with a negative curvature along its mode. DFT relaxations from its two sides gave the structures before and after it. Those could stop at 0.05 eV/Å, so either may be a shelf and no true minimum.", "top_above_the_reactants_eV": {"covered": {"rev-vdW-DF2": 1.6, "r²SCAN+rVV10": 2.06, "optB88-vdW": 1.44, "RPBE": 2.18, "range": "0.74 eV, 41% of their mean size (0.62 eV without RPBE)"}, "clean": {"rev-vdW-DF2": 0.33, "r²SCAN+rVV10": 0.24, "optB88-vdW": 0.39, "RPBE": 0.4}}, "top_above_the_free_molecule_eV": {"covered": {"r²SCAN+rVV10": 1.79, "optB88-vdW": 1.09, "RPBE": 2.31, "signs": "agree"}, "clean": {"rev-vdW-DF2": 0.04, "r²SCAN+rVV10": -0.06, "optB88-vdW": 0.02, "RPBE": 0.54}}, "top_above_the_products_eV": {"covered": {"rev-vdW-DF2": 1.23, "r²SCAN+rVV10": 0.89, "optB88-vdW": 1.49, "RPBE": 1.48, "range": "0.60 eV, 47% of their mean size (0.60 eV without RPBE)"}, "clean": {"rev-vdW-DF2": 1.38, "r²SCAN+rVV10": 1.55, "optB88-vdW": 1.27, "RPBE": 1.22}}, "reaction_energy_eV": {"covered": {"r²SCAN+rVV10": 1.16, "optB88-vdW": -0.05, "RPBE": 0.7, "signs": "differ"}, "clean": {"rev-vdW-DF2": -1.05, "r²SCAN+rVV10": -1.31, "optB88-vdW": -0.88, "RPBE": -0.82}}, "rise_of_the_top_from_the_clean_face_eV": {"r²SCAN+rVV10": 1.85, "optB88-vdW": 1.06, "RPBE": 1.77, "signs": "agree"}, "rates": {"about": "By transition-state theory, at kT/h over the highest in free energy of the top and the two sides, with no tunnelling, diffusion or count of equivalent paths. Where two fragments meet, a constant is per site, and is to be multiplied by both coverages. The adsorbate's atoms vibrate harmonically on a rigid slab, with imaginary modes and those under 50 cm⁻¹ raised to that, which understates the entropy of what is loosely bound. They leave out the layer's own vibrations and the entropy of its arrangements.", "°C": [200, 300, 400], "forward": {"rev-vdW-DF2_zero_point_change_to_the_top_eV": -0.06, "rev-vdW-DF2_prefactor_over_the_top_at_300_°C_per_s": "1.8e+11", "log10_rate_constant_per_s": {"rev-vdW-DF2": [-5.2, -2.3, -0.3], "r²SCAN+rVV10": [-10.0, -6.3, -3.7], "optB88-vdW": [-3.4, -0.9, 1.0], "RPBE": [-11.3, -7.4, -4.6], "range": [7.9, 6.5, 5.6], "range_without_RPBE": [6.6, 5.4, 4.7]}}, "backward": {"rev-vdW-DF2_zero_point_change_to_the_top_eV": -0.07, "rev-vdW-DF2_prefactor_over_the_top_at_300_°C_per_s": "1.4e+13", "log10_rate_constant_per_s": {"rev-vdW-DF2": [0.7, 2.9, 4.5], "r²SCAN+rVV10": [4.3, 5.9, 7.1], "optB88-vdW": [-2.0, 0.7, 2.6], "RPBE": [-2.0, 0.7, 2.6], "range": [6.3, 5.2, 4.5], "range_without_RPBE": [6.3, 5.2, 4.5]}}, "from_the_gas": {"about": "Of an ideal gas that is trapped at every collision, and then either leaves or takes this step, on 15 sites a nm². It assumes a free way to where the path begins, which may be a ready hole in the layer, so the real chance may be orders of magnitude lower.", "collisions_per_site_and_s_at_10_Pa": [9900.0, 9000.0, 8300.0], "log10_chance_per_collision_if_the_way_in_is_free": {"rev-vdW-DF2": [-17.9, -15.3, -13.4], "r²SCAN+rVV10": [-22.6, -19.2, -16.7], "optB88-vdW": [-15.1, -13.0, -11.5], "RPBE": [-28.1, -23.7, -20.6], "range": [13.0, 10.7, 9.1], "range_without_RPBE": [7.5, 6.2, 5.2]}}}, "in_rev-vdW-DF2": {"apart": {"SiH3Cl*": "it lies clear of the slab", "H*": "H to 1 Co and 1 Si", "SiH2Cl*": "Si to 1 Si"}, "along_the_path": {"before": {"eV_against_the_top_on_the_structures_mesh": -1.02, "parting_Si1–H4_Å": 1.51, "bonded": "no bond to the slab"}, "top": {"eV_against_the_top_on_the_structures_mesh": 0.0, "parting_Si1–H4_Å": 2.01, "bonded": "Si to 1 Si; H to 1 Si"}, "after": {"eV_against_the_top_on_the_structures_mesh": -0.8, "parting_Si1–H4_Å": 2.84, "bonded": "Si to 1 Si; H to 1 Co and 1 Si"}}, "at_the_top": {"bonds_to_the_slab_Å": {"Si1–Si(s)": [2.74], "H4–Si(s)": [1.63]}, "own_bonds_Å": {"Si1–H2": 1.48, "Si1–H3": 1.47, "Si1–Cl5": 2.05}, "bader_charge_e": -0.17, "bader_charges_e": {"Si1": 2.25, "H2": -0.6, "H3": -0.6, "H4": -0.51, "Cl5": -0.71}, "work_function_eV": {"the_layer_alone": 5.8, "with_it": 5.51}, "wavenumbers_cm-1": "961i 66 88 106 141 179 433 525 667 702 726 887 1556 2177 2266", "to_the_nearest_spectators_Å": ["H3–Cl(l) 2.47", "Si1–Cl(l) 2.99", "H2–Cl(l) 3.20"], "structure_Å": "Si1 0.00 0.00 2.25; H2 -1.38 -0.53 2.40; H3 1.08 -0.96 2.55; H4 0.90 0.73 0.61; Cl5 0.18 1.57 3.57; Si(s) -0.05 -0.01 -0.49; Cl(l) 1.89 -3.17 1.78; Cl(l) -2.17 1.68 1.05; Cl(l) -4.45 -0.21 1.58"}}, "notes": ["In RPBE the reactant lies above the free molecule at this structure, so barriers and rates from that state mean little there."], "notes_on_the_results": {"doubts": ["SiH3Cl*, with the layer, moves an atom of the slab by about 1.48 Å, so it doesn't simply lie on the face as that was cut.", "H*, with the layer, moves an atom of the slab by about 1.44 Å, so it doesn't simply lie on the face as that was cut.", "SiH2Cl*, with the layer, moves an atom of the slab by about 1.36 Å, so it doesn't simply lie on the face as that was cut.", "The top, with the layer, moves an atom of the slab by about 1.85 Å, so it doesn't simply lie on the face as that was cut."]}, "run_times": ["a search for a fragment's layers with the learned potential PET-MAD (126 atoms): 2,509 s on 16 vCPUs (AMD EPYC).", "anneals by molecular dynamics, and relaxations with a learned potential, and not DFT (119 atoms): 93 s on one shared H100.", "relaxations with a learned potential, and not DFT (119 atoms): 2 s on one shared H100.", "rev-vdW-DF2 relaxation of a slab in our DFT code, 5 runs (119 atoms): 112 to 204 s each on 16 vCPUs (AMD EPYC, Intel Xeon).", "rev-vdW-DF2 single point on a slab in our DFT code, with a search for lower electronic states, 4 runs (119 to 124 atoms): 31 to 1,109 s each on 16 vCPUs (AMD EPYC, Intel Xeon).", "a search for a fragment's poses with the learned potential PET-MAD (113 atoms): 279 s on 16 vCPUs (AMD EPYC).", "a search for a step's saddles with the learned potential PET-MAD, 2 runs (113 to 124 atoms): 3,178 to 3,916 s each on 16 vCPUs (AMD EPYC).", "a search for a fragment's poses among spectators with the learned potential PET-MAD (124 atoms): 1,164 s on 16 vCPUs (AMD EPYC).", "rev-vdW-DF2 search for a saddle and its ends in our DFT code, with the learned potential PET-MAD choosing the steps (124 atoms): 2,351 s on 16 vCPUs (Intel Xeon).", "r²SCAN+rVV10 single point on a slab in our DFT code, with a search for lower electronic states, 2 runs (119 to 124 atoms): 221 to 434 s each on 16 vCPUs (AMD EPYC, Intel Xeon).", "optB88-vdW single point on a slab in our DFT code, with a search for lower electronic states, 2 runs (119 to 124 atoms): 130 to 272 s each on 16 vCPUs (AMD EPYC, Intel Xeon).", "RPBE single point on a slab in our DFT code, with a search for lower electronic states, 2 runs (119 to 124 atoms): 43 to 49 s each on 16 vCPUs (AMD EPYC).", "rev-vdW-DF2 force constants of an adsorbate by finite differences in our DFT code (124 atoms): 1,537 s on 16 vCPUs (Intel Xeon)."]}